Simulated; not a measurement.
{"formula": "MnW3(PO4)6", "space_group": "R3", "property": "band gap and magnetic moments under pressure", "method": {"name": "r²SCAN+U (U = 1.7 eV on Mn and 3 eV on W), from cells of slightly less and more volume with the shape and atoms relaxed, at 0 K", "program": "dft", "known_error": "In our tests of r²SCAN on nine mostly stiff crystals without moments, the gap's dE/d ln V was on average 1.0 eV from the measured one and its dE/dP 7 meV per GPa, though a soft crystal's error per GPa can be many times that, and those tests say nothing of a magnet's slopes."}, "notes": ["The slopes leave out spin–orbit coupling, which can change them.", "The remaining notes are on the crystal's structure and ground state.", "The gap in r²SCAN+U may be too narrow, but a U on Mo or W can also open a gap in a crystal that is really a metal.", "The magnetic orders were compared without spin–orbit coupling, which is strong on W, and can change which is lowest.", "r²SCAN+U can choose the wrong magnetic order, or give one to a crystal that really has none."], "caution": "Some of these results are doubtful; see the notes after them.", "structure": {"cell": {"a": 8.628, "c": 21.889}, "sites": [["Mn", "3a", 0, 0, -0.0012], ["W", "3a", 0, 0, 0.2185], ["W", "3a", 0, 0, 0.5023], ["W", "3a", 0, 0, 0.7174], ["P", "9b", 0.0474, 0.385, 0.7758], ["P", "9b", 0.0548, 0.6731, 0.2778], ["O", "9b", -0.0277, 0.8114, 0.554], ["O", "9b", 0.0511, 0.2091, 0.7673], ["O", "9b", 0.0124, 0.8257, 0.2712], ["O", "9b", 0.0698, 0.227, 0.0568], ["O", "9b", 0.1488, 0.4684, 0.8361], ["O", "9b", 0.1426, 0.4898, 0.1223], ["O", "9b", 0.1754, 0.7401, 0.6127], ["O", "9b", 0.1787, 0.7218, 0.3344]], "relaxed_in": "r²SCAN+U (U = 1.7 eV on Mn and 3 eV on W)", "starting_structure": "a calculated one from the Materials Project"}, "values": {"gap_slope_with_pressure_meV_per_GPa": -18.4, "gap_slope_with_log_volume_eV": 1.19, "least_direct_gap_slope_with_log_volume_eV": 1.14, "log_moment_slope_with_log_volume": 0.0, "hydrostatic_bulk_modulus_GPa": 64.7}, "ground_state": {"method": "r²SCAN+U", "program": "dft", "energy_above_hull_meV_per_atom": 16, "band_gap_eV": 0.83, "band_gap_with_spin_orbit_eV": 0.75, "magnetic_order": "ferromagnetic", "kind_of_order_is_decided_in_this_method": false}, "notes_on_the_results": {"notes": ["With 2% less and more volume (steps of 0.02 in ln V), and the shape and atoms relaxed, in the same magnetic order, the pressure changes by +1.31 and −1.28 GPa, which is a bulk modulus of 64.7 GPa. Each 1% of volume changes a by 0.23% and c by 0.54%.", "The r²SCAN+U gap changes by −22 meV when squeezed and by +25 meV when stretched, so dE/d ln V is 1.19 eV and dE/dP is −18.4 meV per GPa.", "The least direct gap changes by −21 meV when squeezed and by +24 meV when stretched, so its dE/d ln V is 1.14 eV and its dE/dP is −17.6 meV per GPa.", "The integral of the spin density's size, which is 0.21 μB per atom, changes by 0.00% when squeezed and by +0.01% when stretched, so d ln m/d ln V is 0.00. The net moment doesn't change.", "A small strain leads to a lower energy, so the structure may be unstable, and these results are for it with its symmetry kept.", "The remaining notes are on the crystal's structure and ground state.", "The magnetic order is undecided, since the lowest states are too close to rank with confidence.", "The gap depends on the order: in r²SCAN+U and on the same k-points, another state, with opposed spins and no net moment, has a gap that is 0.12 eV wider."]}, "run_times": {"this_property": ["r²SCAN+U relaxation in a fixed cell, 7 runs (34 atoms, 98 k-points, spin-polarised): from 1.7 min (5 steps) to 2.9 min (8 steps) on 16 vCPUs (AMD EPYC), summing to 15 min.", "r²SCAN+U single point with band energies, 3 runs (34 atoms, 98 k-points, bands at 35 k-points, spin-polarised): 59 to 64 s each on 16 vCPUs (AMD EPYC), summing to 3.1 min.", "Together these used 4.9 vCPU-hours."]}}